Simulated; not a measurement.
{"formula": "BaCdAs2O7", "space_group": "P-1", "property": "refractive index and optical absorption", "method": {"name": "r²SCAN by independent particles, moved to HSE06's gap, without excitons, local fields, phonons or spin–orbit coupling", "program": "dft", "known_error": "In our tests on 54 crystals with direct gaps over 1.2 eV, it missed the refractive index measured below the gap by 3% on average, while Abbe numbers were about a quarter too high, and absorption near the edge was often only half the measured."}, "notes": ["The remaining notes are on the crystal's structure and ground state.", "The gap in r²SCAN is typically 20 to 30% too narrow, by our tests."], "structure": {"cell": {"a": 5.832, "b": 7.311, "c": 7.751, "alpha": 100.27, "beta": 90.7, "gamma": 97.48}, "sites": [["Ba", "2i", 0.1994, 0.2748, 0.4309], ["Cd", "2i", 0.1862, 0.1647, 0.8979], ["As", "2i", 0.2898, 0.6691, 0.8994], ["As", "2i", 0.3152, 0.777, 0.3144], ["O", "2i", 0.0922, 0.819, 0.891], ["O", "2i", 0.0955, 0.9048, 0.3174], ["O", "2i", 0.2146, 0.4569, 0.7796], ["O", "2i", 0.2841, 0.6161, 0.1138], ["O", "2i", 0.2877, 0.6459, 0.4697], ["O", "2i", 0.4223, 0.098, 0.6757], ["O", "2i", 0.4416, 0.2284, 0.1249]], "relaxed_in": "r²SCAN", "starting_structure": "a calculated one from the Materials Project"}, "values": {"refractive_index_at_long_wavelengths": 1.79, "electronic_permittivity": 3.19, "refractive_index_at_589_nm": 1.81, "refractive_index_at_589_nm_by_polarisation": {"at 15° from c": 1.8, "at 39° from b": 1.81, "at 38° from a": 1.82}, "birefringence_at_long_wavelengths": 0.016, "birefringence_at_589_nm": 0.017, "abbe_number": 46, "onset_of_direct_absorption_at_1_per_μm_eV": 5.26, "onset_above_band_gap_eV": 0.64, "onset_of_direct_absorption_at_10_per_μm_eV": 5.8, "direct_absorption_at_589_nm_per_μm": 0, "efficiency_of_an_ideal_solar_cell_0.5_μm_thick_by_direct_absorption_percent": 0.0}, "ground_state": {"method": "r²SCAN", "program": "dft", "energy_above_hull_meV_per_atom": 0, "magnetic_order": "none"}, "notes_on_the_results": {"notes": ["Every transition is moved up by 1.14 eV, which makes the least direct gap 4.70 eV, as in HSE06. The band gap in HSE06 is 4.62 eV, and without phonons nothing is absorbed between the two.", "The transition across r²SCAN's least direct gap, at Γ, is forbidden or nearly so: its Kane energy 2|p|²/m is under 0.01 eV. The first transition at that point whose mean Kane energy is 1 eV or more lies 0.63 eV higher.", "Direct absorption that is under 1 per μm, but can still matter in a thick piece, begins at the least direct gap of 4.70 eV.", "Some polarisation reaches 1 per μm at 5.23 eV, and at 5.35 eV all of them do, a spread of 0.12 eV. The first polarisation lies at 50° from a and the last at 39° from c, 81° apart.", "Up to 12 eV, the mean ε₂, smoothed, has a peak of 3.5 at 11.1 eV.", "The onsets share the error of HSE06's gap. In our tests on crystals other than halides to which it gave 4 to 6 eV, HSE06 missed 14 measured band gaps by 0.4 eV on average, nearly always too narrow, and 28 edges of absorption by as much, either way."]}, "run_times": {"this_property": ["HSE06 single point with band energies (22 atoms, 18 k-points, bands at 7 k-points): 42 s on 16 vCPUs (AMD EPYC).", "r²SCAN single point with independent-particle optics, 2 runs (22 atoms, 60 k-points): 16 s (1 k-point for the optics, 49 empty bands) and 4.3 min (78 empty bands) on 16 vCPUs (AMD EPYC).", "Together these used 85 vCPU-minutes."]}}